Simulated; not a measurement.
{"formula": "Ga4Cr2O9", "space_group": "P-3c1", "property": "dielectric response", "method": {"name": "r²SCAN+U (U = 1 eV on Cr) finite displacements for the vibrations and the Born charges, by forces and Berry phases, and HSE06 perturbation theory for the electronic permittivity, at 0 K, in its magnetic order and averaged over that order's domains", "program": "dft", "known_error": "In our tests of this method on magnetic insulators in which HSE06 gave a value, most of them with a U, the electronic permittivity was typically 5% from the measured one (12 crystals, whose mean errors reached 10%), and the static one typically 7% (15, many measured at room temperature, whose mean errors reached 21%)."}, "notes": ["Perturbation theory here doesn't take r²SCAN with spin, so the electronic permittivity is HSE06's, on the same structure.", "The indices and the reflectance, at normal incidence, hold well below the gap and above the vibrations, and the polarisability is by Clausius and Mossotti's relation. A single permittivity is a mean over directions, and the single index and the reflectance follow from the mean electronic permittivity. The principal indices are listed lowest first, and the birefringence is their spread.", "Tensors have x along a and y in the plane of a and b, and a Born tensor is that of the atom at its site's listed position, with a row for each direction of the field. An element's sites are numbered in the structure's order.", "The listed frequencies are harmonic, at Γ and transverse, with each degenerate set given once. Stability away from Γ wasn't calculated.", "The remaining notes are on the crystal's structure and ground state.", "In our tests on oxides, the gap in r²SCAN with a U missed measured ones by 0.5 eV on average, and was about as often too wide as too narrow.", "r²SCAN+U can choose the wrong magnetic order, or give one to a crystal that really has none."], "values": {"static_permittivity": 12.7, "electronic_permittivity": 4.27, "ionic_permittivity": 8.4, "refractive_index": 2.07, "principal_refractive_indices": [2.054, 2.072, 2.072], "birefringence": 0.019, "reflectance_below_the_gap": 0.121, "electronic_polarisability_Å3_per_formula_unit": 18.1, "static_permittivity_tensor": [[11.5, 0, 0], [0, 11.5, 0], [0, 0, 14.9]], "electronic_permittivity_tensor": [[4.29, 0, 0], [0, 4.29, 0], [0, 0, 4.22]], "born_charges_e": [{"site": "Ga1", "mean": 3.47, "tensor": [[3.36, -0.05, 0], [0.05, 3.36, 0], [0, 0, 3.69]]}, {"site": "Ga2", "mean": 3.32, "tensor": [[3.47, -0.2, 0], [0.2, 3.47, 0], [0, 0, 3.03]]}, {"site": "Cr", "mean": 3.1, "tensor": [[3.1, 0.08, 0], [-0.08, 3.1, 0], [0, 0, 3.09]]}, {"site": "O1", "mean": -2.14, "tensor": [[-2.58, 0, 0], [0, -1.74, 0.4], [0, 0.53, -2.12]]}, {"site": "O2", "mean": -2.22, "tensor": [[-2.02, 0.1, 0.43], [0.07, -2.44, -0.41], [0.57, -0.47, -2.21]]}], "infrared_active_frequencies_cm-1": [107, 173, 196, 238, 293, 297, 321, 351, 358, 368, 417, 467, 473, 477, 503, 523, 566, 582, 606, 621, 692], "permittivity_that_each_adds": [0.0, 0.0, 0.93, 0.06, 0.23, 0.51, 1.57, 1.46, 0.03, 0.05, 0.49, 0.0, 0.01, 0.4, 1.87, 0.66, 0.11, 0.0, 0.01, 0.01, 0.0], "other_optical_frequencies_cm-1": [94, 164, 165, 167, 193, 197, 224, 239, 242, 258, 282, 297, 326, 341, 344, 355, 367, 416, 422, 434, 444, 446, 453, 471, 511, 568, 582, 592, 597, 619, 625, 644, 654, 690, 698, 703, 711], "highest_polar_longitudinal_frequency_cm-1": 730}, "structure": {"cell": {"a": 4.99, "c": 13.472}, "sites": [["Ga", "4d", "1/3", "2/3", 0.0229], ["Ga", "4d", "1/3", "2/3", 0.3151], ["Cr", "4c", 0, 0, 0.1506], ["O", "6f", 0.3066, 0, 0.25], ["O", "12g", 0.03, 0.3633, 0.9168]], "relaxed_in": "r²SCAN+U (U = 1 eV on Cr)", "starting_structure": "a calculated one from the Alexandria database"}, "ground_state": {"method": "r²SCAN+U", "program": "dft", "energy_above_hull_meV_per_atom": 23, "magnetic_order": "antiferromagnetic"}, "notes_on_the_results": {"notes": ["Of the 8.40 that the ions add to the mean permittivity, 1.87 comes from the vibration at 503 cm⁻¹ (kinetic energy 79% O and 19% Cr), 1.57 from that at 321 cm⁻¹ (47% O, 32% Ga and 20% Cr) and 1.46 from that at 351 cm⁻¹ (70% O and 26% Cr). The lowest vibration that adds 0.1 or more is at 196 cm⁻¹ (49% Ga, 38% Cr and 14% O), and adds 0.93. The polar vibrations' mean frequency, weighted by what each adds and taken over inverse squares, is 332 cm⁻¹.", "The lowest optical vibration's kinetic energy is 56% Ga, 23% O and 21% Cr, and the highest one's 82% O and 12% Cr.", "The structure's symmetry forbids piezoelectricity.", "For comparison, the crystal was relaxed again and calculated wholly in PBEsol, with a U of 2.8 eV on Cr. Its volume there is 0.2% larger. Its gap on the k-mesh is then 3.06 eV. That gives a mean electronic permittivity of 5.05 and a static one of 13.6, with the lowest vibration at 91 cm⁻¹. That relaxation, and any run in PBEsol with phonons or Berry phases, count in this record's times, but not in its values."]}, "run_times": {"this_property": ["r²SCAN+U finite-difference Γ-point phonons with their ground state (60 atoms, 24 k-points, spin-polarised): 24 min on 16 vCPUs (AMD EPYC).", "r²SCAN+U single point with Berry-phase polarisation, 46 runs (60 atoms, 30 k-points, spin-polarised): 22 to 89 s each on 16 vCPUs, summing to 47 min.", "HSE06 single point (60 atoms, 6 k-points, spin-polarised): 73 s on 16 vCPUs (AMD EPYC).", "HSE06 DFPT permittivity and Born charges with their ground state (60 atoms, 6 k-points, further k-points of its own for the field's response, spin-polarised): 19 min on 32 vCPUs (Intel Xeon).", "PBEsol+U single point, 2 runs (60 atoms, spin-polarised): 14 s (24 k-points) and 33 s (60 k-points) on 16 vCPUs (AMD EPYC).", "PBEsol+U relaxation (60 atoms, 24 k-points, spin-polarised, 5 steps): 25 s on 16 vCPUs (AMD EPYC).", "PBEsol+U single point with band energies, 3 runs (60 atoms, 60 k-points, spin-polarised): from 39 s (bands at 21 k-points) to 86 s (bands at 60 k-points) on 16 vCPUs (AMD EPYC), summing to 3.4 min.", "PBEsol+U DFPT Γ-point phonons, permittivity and Born charges with their ground state (60 atoms, 24 k-points, further k-points of its own for the field's response, spin-polarised): 12 min on 16 vCPUs (AMD EPYC).", "Together these used 34 vCPU-hours."]}}